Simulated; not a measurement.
{"formula": "TlSmMo2O8", "space_group": "P4/nnc", "property": "elastic stiffness", "method": {"name": "r²SCAN, from the stresses under strains of about 1% with the atoms relaxed, at 0 K", "program": "our DFT code", "known_error": "In our tests of r²SCAN on semiconductors and insulators without moments, the bulk modulus was typically 6% from the measured one (167 crystals), and the shear modulus 4%, mostly too high (57)."}, "notes": ["The constants are the independent ones, in Voigt's notation, with x along a and y in the plane of a and b.", "The first three moduli are a polycrystal's, as Hill's means of Reuss's and Voigt's bounds, and they give the sound speeds and the Debye temperature. The hydrostatic bulk modulus is a single crystal's, in the limit of zero pressure. The minimum conductivity is Cahill's estimate of what vibrations alone would carry in the same solid fully disordered, at high temperature, and isn't the crystal's.", "An elastically stable crystal can still have unstable vibrations.", "With 4f held in the core, any softening from those electrons' order or their response to a strain is left out. In our tests on 19 such crystals of trivalent lanthanides, eight of them elements, the bulk modulus was typically 4% from the measured one.", "The values leave out spin–orbit coupling.", "The remaining notes are on the crystal's structure and ground state.", "Sm is calculated as trivalent, with its 4f electrons held in the core, so their moment and levels are left out. Its PAW file is pslibrary's, regenerated with an added f projector that was set by agreement with VASP.", "Sm's empty 4f level may really lie below the conduction band, and narrow the gap.", "The gap in r²SCAN is usually too narrow, unless a real 4f level lies inside it.", "The ground state's values with spin–orbit coupling are our DFT code's without it, plus the changes that VASP finds in r²SCAN, since our DFT code can't add it with our PAW files that hold 4f electrons in the core."], "values": {"bulk_modulus_GPa": 55.5, "shear_modulus_GPa": 31.4, "young_modulus_GPa": 79.2, "poisson_ratio": 0.26, "elastically_stable": true, "elastic_constants_GPa": {"C11": 82.7, "C12": 28.0, "C13": 45.1, "C33": 111, "C44": 41.0, "C66": 27.0}, "density_g_per_cm3": 6.03, "hydrostatic_bulk_modulus_GPa": 54.0, "bulk_modulus_bounds_GPa": [54.0, 56.9], "shear_modulus_bounds_GPa": [30.4, 32.3], "universal_anisotropy_index": 0.36, "bulk_over_shear_modulus": 1.77, "young_moduli_along_x_y_z_GPa": [62.9, 62.9, 73.8], "linear_compressibilities_along_x_y_z_per_TPa": [8.01, 8.01, 2.51], "longitudinal_sound_speed_km_per_s": 4.02, "transverse_sound_speed_km_per_s": 2.28, "mean_sound_speed_km_per_s": 2.54, "debye_temperature_K": 303, "minimum_lattice_thermal_conductivity_W_per_m_K": 0.77}, "structure": {"origin_choice": 2, "cell": {"a": 6.256, "c": 9.491}, "sites": [["Tl", "2a", 0.25, 0.25, 0.25], ["Sm", "2b", 0.25, 0.25, 0.75], ["Mo", "4d", 0.25, 0.75, 0], ["O", "16k", 0.0541, 0.636, 0.1116]], "relaxed_in": "r²SCAN", "starting_structure": "a calculated one from the Materials Project"}, "ground_state": {"method": "r²SCAN", "program": "our DFT code", "energy_above_hull_meV_per_atom": 0, "magnetic_order_without_4f_moments": "none"}, "run_times": {"this_property": ["Our DFT code, r²SCAN relaxation in a fixed cell for the elastic constants, 5 runs (24 atoms, 75 k-points): from 10 s (1 step) to 32 s (6 steps) on 16 vCPUs (AMD EPYC), summing to 1.8 min."]}}